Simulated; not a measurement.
{"formula": "Ta5Ge3", "space_group": "I4/mcm", "property": "core-level shift in X-ray photoemission", "of": {"line": "Ta 4f", "reference": "tantalum, in space group 229"}, "method": {"name": "r²SCAN without spin–orbit coupling, with a core electron lifted to the Fermi level on one atom in a supercell of 64 atoms, and the valence electrons relaxed (ΔSCF). Our own script subtracts the reference crystal's result", "program": "VASP 6.6.1", "known_error": "In our tests on 43 lines of metals it missed the measured shifts by 0.3 eV on average, and Pd's and Pt's in intermetallics were about 0.6 too high."}, "notes": ["The sites of Ta are numbered as the structure lists them, and a value without a site is the mean over its atoms.", "A positive shift is a higher binding energy than the reference's. The initial-state part is from the level's depth in the ground state, and the screening part is positive where the hole is screened less well than in the reference. Satellites, vibrations and surfaces are left out.", "The level's depth is from the crystal's own cell, and the screening part from two runs of the supercell with the same settings, with the hole and without. There the hole's atom is a species of its own, and the others may have softer PAW files.", "The reference was calculated at its measured structure."], "structure": {"cell": {"a": 6.627, "c": 12.024}, "sites": [["Ta", "4c", 0, 0, 0], ["Ta", "16l", 0.1609, 0.6609, 0.1539], ["Ge", "4a", 0, 0, 0.25], ["Ge", "8h", 0.364, 0.864, 0]], "relaxed_in": "r²SCAN", "starting_structure": "a calculated one from the Materials Project"}, "values": {"binding_energy_from_the_fermi_level_eV": 23.01, "binding_energy_shift_eV": 1.41, "initial_state_part_eV": 1.35, "screening_part_eV": 0.05, "binding_energy_from_the_fermi_level_by_site_eV": {"Ta1": 22.73, "Ta2": 23.07}, "binding_energy_shift_by_site_eV": {"Ta1": 1.13, "Ta2": 1.47}, "initial_state_part_by_site_eV": {"Ta1": 1.03, "Ta2": 1.43}, "screening_part_by_site_eV": {"Ta1": 0.1, "Ta2": 0.04}, "counted_from": "the Fermi level", "reference_counted_from": "the Fermi level"}, "ground_state": {"method": "r²SCAN", "program": "our DFT code", "energy_above_hull_meV_per_atom": 0, "magnetic_order": "none"}, "run_times": {"this_property": ["VASP, r²SCAN ground state with its core levels, 2 runs: 19 s (1 atom, 23×23×23 k-mesh) and 2.5 min (16 atoms, 392 k-points) on 16 vCPUs (AMD EPYC).", "VASP, r²SCAN ΔSCF core-level binding energy from a ground state and a core-hole run, 3 runs: from 5.0 min (27 atoms, 4×4×4 k-mesh) to 22 min (64 atoms, 36 k-points) on 16 vCPUs, summing to 35 min.", "Together these used 10 vCPU-hours.", "Its runs, timed or not, include those on its reference."]}}